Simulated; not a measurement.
{"formula": "Ba3S2", "space_group": "R-3m", "property": "Bader charges", "method": {"name": "r²SCAN+rVV10, with Bader's analysis of the density", "program": "our DFT code", "known_error": "In our tests on over 100 crystals, our DFT code's and VASP's mean charges of an element differed by 0.01 e in the median, and by about 0.3 e at most, in perchlorates, where our DFT code's match a calculation with all the electrons."}, "notes": ["Sites are numbered by element in the order of the structure's list, and are given only where an element's atoms differ by 0.05 e or more.", "A Bader charge is not an oxidation state: in a salt it's usually smaller, and in an alloy it also counts how the atoms share the space.", "Our own script averages the atoms' charges, and gives any maximum of the density on a bond between two like atoms of a non-metal or metalloid to those atoms.", "Electrons between the atoms, as in an electride, count as an atom's unless the density has a maximum there."], "structure": {"cell": {"a": 4.478, "c": 34.459}, "sites": [["Ba", "3a", 0, 0, 0], ["Ba", "6c", 0, 0, 0.2275], ["S", "6c", 0, 0, 0.388]], "relaxed_in": "r²SCAN+rVV10", "starting_structure": "a calculated one from the Alexandria database"}, "values": {"mean_charges_e": {"Ba": 1.11, "S": -1.52}, "charges_of_unlike_sites_e": {"Ba1": 1.39, "Ba2": 0.97}, "mean_basin_volumes_Å3": {"Ba": 38.8, "S": 37.0}, "electrons_outside_the_atoms_per_formula_unit": 0.29}, "ground_state": {"method": "r²SCAN+rVV10", "program": "our DFT code", "energy_above_hull_meV_per_atom": 62, "magnetic_order": "none"}, "notes_on_the_results": {"notes": ["The density has maxima away from the nuclei, whose 0.29 electrons per formula unit belong to no atom.", "The basins leave out 5% of the cell, where the density is under 0.001 electrons per bohr³ or belongs to no atom."]}, "run_times": {"this_property": ["Our DFT code, r²SCAN+rVV10 single point with Bader charges (5 atoms, 578 k-points): 18 s on 4 vCPUs (AMD EPYC)."]}}